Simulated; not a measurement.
{"formula": "Zr3SnS", "space_group": "Pnma", "property": "optical response and colour of a metal", "method": {"name": "r²SCAN", "program": "dft", "known_error": "In our tests on 21 metals, its reflectance near 633 nm missed the measured one by 4 percentage points in the median, but by 19 to 28 in copper, TiN and AuAl₂, and in an earlier test by 38 in VN."}, "notes": ["The spectrum is that of independent particles, without local fields or spin–orbit coupling. The free electrons' damping isn't calculated, but taken as 0.1 eV. The transitions between bands are smeared by 0.1 eV, and their lifetimes, which would smooth peaks and dips, are left out.", "A reflectance is a flat surface's at normal incidence, and the colour is that of its mirror reflection in daylight. They and ε are means over polarisations. The film is free-standing and has that mean ε, and the sunlight is AM1.5G. The sphere is far smaller than the wavelength, and a value for a range is a mean over photon energy.", "The lowest plasmon is taken as the first energy at which ε₁ rises through zero with an ε₂ under 2, or under 5 if that zero is sharp. The strongest peak of energy loss can lie far higher. Over 8 eV ε₁ often grazes zero, so the plasmon can be many eV wide, and another zero could have counted. Its energy hasn't been tested against measurement."], "values": {"unscreened_plasma_energy_of_free_electrons_eV": 2.13, "least_unscreened_plasma_energy_over_polarisations_eV": 1.89, "polarisation_of_plasmon_and_onset": "along b", "lowest_plasmon_eV": 17.64, "interband_onset_eV": null, "reflectance_percent": {"450 nm": 49, "550 nm": 50, "633 nm": 55, "650 nm": 55}, "permittivity_at_633_nm": {"ε1": -0.38, "ε2": 20}, "interband_ε2": {"0.5 eV": 68, "0.75 eV": 52, "1 eV": 37, "1.25 eV": 31, "1.5 eV": 26, "2 eV": 20, "3 eV": 14, "5 eV": 8.5}, "plasmonic_quality_−ε1/ε2_at_633_nm": 0.02, "colour_CIELAB": {"L*": 77, "a*": 3, "b*": 2, "C*": 3}, "sunlight_absorbed_by_an_opaque_piece_percent": 44, "daylight_through_a_10_nm_film_percent": 26, "width_of_hyperbolic_range_eV": 0.0, "absorption_of_a_small_sphere_in_water_um2_per_um3": {"400 to 700 nm": 15, "700 to 1350 nm": 5.0}, "mean_interband_ε2_from_800_to_2500_nm": 41}, "structure": {"cell": {"a": 8.195, "b": 3.755, "c": 13.5}, "sites": [["Zr", "4c", 0.0254, 0.25, 0.1137], ["Zr", "4c", 0.1545, 0.25, 0.5056], ["Zr", "4c", 0.3039, 0.25, 0.7801], ["Sn", "4c", 0.4194, 0.25, 0.1726], ["S", "4c", 0.1605, 0.25, 0.9446]], "relaxed_in": "r²SCAN", "starting_structure": "a guess, made by putting other elements into another crystal's structure, and relaxing or resizing it with learned potentials"}, "ground_state": {"method": "r²SCAN", "program": "dft", "energy_above_hull_meV_per_atom": 5, "magnetic_order": "none"}, "notes_on_the_results": {"notes": ["The free electrons' plasma energy is 2.13 eV (1.9 along a, 2.5 along b and 2.0 along c). The plasmon is given for light polarised along b, where the crystal conducts best. That polarisation's ε₁ first rises through zero at 1.23 eV, but with an ε₂ of 26 that is too damped to count as a plasmon. The lowest zero that is sharp, or has little loss, is the plasmon at 17.64 eV.", "For light polarised along b, the ε₂ of the transitions between bands is already over 1 at 0.3 eV, the lowest energy that is looked at, so no onset is given. A clear window, in which it stays under 1 just above the plasmon, is looked for only where the plasmon lies under 5 eV.", "At 633 nm, by axis, ε is −0.08 + 21i along a, 2.3 + 22i along b and −3.4 + 18i along c. Depending on the polarisation, it reflects 54% along a, 54% along b and 56% along c, a contrast of 2 points.", "The absorption of a small sphere of it in water has no strong, clear peak between 0.5 and 5 eV, but rises to 56 μm² per μm³ by 5 eV. The sphere's plasmon needs ε₁ near −3.5 and a small ε₂.", "From 3.70 eV to 6.11 eV, ε₁ is negative for one polarisation and positive for another, and that is the widest of several such stretches. But to count as hyperbolic it has to be larger in size than ε₂ in both, and no such range is 0.05 eV wide. Within that stretch it comes nearest at 5.40 eV, where ε is −1.3 + 8.3i along a, 0.20 + 6.9i along b and 1.5 + 8.0i along c."]}, "run_times": {"this_property": ["r²SCAN single point with independent-particle optics (20 atoms, 144 k-points, 72-point k-mesh for the optics, 292 bands, k·p interpolation between the k-points): 80 s on 16 vCPUs (AMD EPYC)."]}}